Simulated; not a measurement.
{"formula": "Li3IrF7", "space_group": "Cm", "property": "Mössbauer parameters", "of": {"nucleus": "193Ir"}, "method": {"name": "r²SCAN", "program": "dft", "known_error": "These runs use the DFT code's usual PAW data, as the ground state did."}, "notes": ["The hyperfine field rests on the calculated magnetic order, leaves out its orbital and dipolar parts, which can be as large, and isn't given as a value. It has hardly been tested at this nucleus, and may be several times off.", "Spin–orbit coupling is left out, which can move the gradients at and beside Ir. In our tests it moved some heavy elements' by next to nothing, and Bi's in Bi₂Se₃ by over half.", "The gradients are those of the magnetic state, whose order, uneven filling of the orbitals or slight distortion can give a site a gradient or an asymmetry that the structure's symmetry forbids.", "The gradient at Ir depends on how its open d shell is filled, which spin–orbit coupling, left out here, can change. In our tests on four salts of Fe with nearly degenerate d orbitals, the splittings were mostly 1.6 to 3 times too large.", "The remaining notes are on the crystal's structure and ground state.", "The magnetic orders were compared without spin–orbit coupling, which is strong on Ir, and can change which is lowest.", "r²SCAN can choose the wrong magnetic order, or give one to a crystal that really has none."], "caution": "The crystal's structure or ground state is in some doubt; see the notes after the results.", "values": {"sites": {"Ir": {"isomer_shift_mm_per_s": -1.73, "quadrupole_splitting_mm_per_s": -6.86, "Vzz_1e21_V_per_m2": -44.3, "asymmetry": 0.18, "Vzz_axis": "at 89° to its shortest bond (to F)", "contact_hyperfine_field_T": null}}}, "structure": {"cell": {"a": 6.892, "b": 7.31, "c": 5.612, "beta": 107.6}, "sites": [["Li", "2a", 0, 0, 0], ["Li", "4b", 0.1032, 0.2244, 0.4172], ["Ir", "2a", 0.4762, 0, 0.8252], ["F", "2a", 0.021, 0, 0.3202], ["F", "2a", 0.2073, 0, 0.8553], ["F", "2a", 0.7393, 0, 0.7727], ["F", "4b", 0.0531, 0.3078, 0.0766], ["F", "4b", 0.3992, 0.1907, 0.5658]], "relaxed_in": "r²SCAN", "starting_structure": "a calculated one from the Alexandria database"}, "ground_state": {"method": "r²SCAN", "program": "dft", "energy_above_hull_meV_per_atom": 67, "magnetic_order": "ferromagnetic", "kind_of_order_is_decided_in_this_method": false}, "notes_on_the_results": {"notes": ["The parameters are for atoms at rest. Velocities are for the γ ray of 73 keV. The splitting has the sign of eQVzz, for the ground level's tabulated quadrupole moment Q of +751 mb (Stone, IAEA, INDC(NDS)-0833, 2021).", "At Ir the calculation gives a contact hyperfine field of −46.7 T, counted as positive along the crystal's net spin moment.", "By Löwdin's projections in the DFT code, Ir's d orbitals hold 6.70 electrons, and dxy + dx²−y² − (dxz + dyz)/2 − dz² is −0.61, with z along the axis of Vzz. These counts move charge from anions to cations, so they compare only between sites with like neighbours, and to about 0.03 electron. A positive imbalance makes Vzz more positive, but uneven p orbitals, which aren't counted, often outweigh it.", "The isomer shift is against Ir metal, from the density at the nucleus by a straight line that is fitted to the measured shifts of 7 sites. So few sites make the known error itself unsure, and five of them are complex ions, which we calculated in salts of our own choice.", "The remaining notes are on the crystal's structure and ground state.", "The magnetic order is undecided, since the lowest states are too close to rank with confidence.", "Without a U, the gap in r²SCAN of a compound with moments on an open d shell can be several times too narrow.", "We don't give the band gap with spin–orbit coupling, which is in doubt."]}, "run_times": {"this_property": ["r²SCAN single point with electric field gradients (11 atoms, 288 k-points, spin-polarised): 93 s on 4 vCPUs (Intel Xeon).", "r²SCAN single point (11 atoms, 288 k-points, spin-polarised): 36 s on 16 vCPUs (Intel Xeon).", "Together these used 16 vCPU-minutes."]}}